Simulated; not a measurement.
{"formula": "SrMgTe2", "space_group": "R-3m", "property": "effective masses", "method": {"name": "r²SCAN+rVV10 without spin–orbit coupling or phonons, as the bare bands' conductivity masses, averaged over each edge's carriers at 300 K", "program": "The DFT code and BoltzTraP2 26.3.1", "known_error": "In our tests against HSE06 with spin–orbit coupling, r²SCAN's mean masses were 8% off for the electrons of 12 semiconductors and 13% off for the holes of nine, which were mostly too light."}, "notes": ["A carrier's mass is the harmonic mean over directions.", "The distance to the next band is the least at one k-point, among the states within 0.1 eV of the edge.", "Spin–orbit coupling on its heavy atoms can change the masses markedly.", "Coordinates of k are in the reciprocal axes of the conventional cell.", "The remaining notes are on the crystal's structure and ground state.", "The gap in r²SCAN+rVV10 is typically 20 to 30% too narrow, by our tests.", "With spin–orbit coupling a gap in r²SCAN+rVV10 is usually too narrow, so it needn't be nearer the real one than the gap without."], "structure": {"cell": {"a": 4.443, "c": 21.936}, "sites": [["Sr", "3a", 0, 0, 0], ["Mg", "3b", 0, 0, 0.5], ["Te", "6c", 0, 0, 0.2395]], "relaxed_in": "r²SCAN+rVV10", "starting_structure": "a calculated one from the Alexandria database"}, "values": {"electron_mass_mₑ": 0.4, "electron_masses_by_direction_mₑ": {"in the ab plane": 0.49, "along c": 0.3}, "electron_density_of_states_mass_mₑ": 1.0, "effective_density_of_conduction_states_at_300_K_per_cm3": 2.6e+19, "conduction_bottom_at": "zone-boundary point k = (0, 0.5, 1)", "distance_to_the_next_conduction_band_eV": 0.17, "hole_mass_mₑ": 0.47, "hole_masses_by_direction_mₑ": {"in the ab plane": 0.93, "along c": 0.23}, "hole_density_of_states_mass_mₑ": 0.54, "effective_density_of_valence_states_at_300_K_per_cm3": 1e+19, "valence_top_at": "Γ", "distance_to_the_next_valence_band_eV": 0.09}, "ground_state": {"method": "r²SCAN+rVV10", "program": "dft", "energy_above_hull_meV_per_atom": 57, "magnetic_order": "none"}, "run_times": {"this_property": ["r²SCAN+rVV10 single point with band energies, 4 runs (4 atoms, 108 k-points): from 4 s (bands at 58 k-points) to 12 s (bands at 256 k-points) on 4 vCPUs (AMD EPYC), summing to 28 s.", "r²SCAN+rVV10 single point with band energies, 2 runs (4 atoms, 108 k-points, bands at 320 k-points): 6 to 8 s each on 16 vCPUs (AMD EPYC).", "BoltzTraP2, band interpolation and Boltzmann transport (4 atoms, 5 bands, 752 irreducible k-points): 42 s on 4 vCPUs (AMD EPYC).", "Together these used 8.4 vCPU-minutes."]}}